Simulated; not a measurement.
{"formula": "VRh3", "space_group": "Pmmn", "property": "electric field gradients and quadrupole couplings", "method": {"name": "r²SCAN", "program": "dft", "known_error": "In our tests on 74 crystals, 83 quadrupole couplings of various elements lay typically 10% from the measured ones, and within 25% four times in five, though small ones can be far off."}, "notes": ["The gradients are for atoms at rest. Vzz is the tensor's principal value of largest size. A coupling is the size of eQVzz/h, for the isotope's tabulated quadrupole moment Q (Stone, IAEA, INDC(NDS)-0833, 2021). A site's number counts its element's sites in the structure's order."], "caution": "Some of these results are doubtful; see the notes after them.", "structure": {"origin_choice": 2, "cell": {"a": 4.265, "b": 5.396, "c": 4.674}, "sites": [["V", "2a", 0.25, 0.25, 0.1691], ["Rh", "2b", 0.25, 0.75, 0.1631], ["Rh", "4e", 0.25, 0.0028, 0.6714]], "relaxed_in": "r²SCAN", "starting_structure": "a calculated one from the Alexandria database"}, "values": {"sites": {"V": {"Vzz_1e21_V_per_m2": 1.22, "asymmetry": 0.35, "Vzz_axis": "along b (towards a neighbouring Rh)", "isotope": "51V", "quadrupole_coupling_size_MHz": 1.54, "highest_NQR_line_MHz": 0.325}, "Rh1": {"Vzz_1e21_V_per_m2": 2.13, "asymmetry": 0.45}, "Rh2": {"Vzz_1e21_V_per_m2": 2.33, "asymmetry": 0.14}}}, "ground_state": {"method": "r²SCAN", "program": "dft", "energy_above_hull_meV_per_atom": 43, "magnetic_order": "none"}, "notes_on_the_results": {"notes": ["By Löwdin's projections, V's d orbitals hold 3.81 electrons, and dxy + dx²−y² − (dxz + dyz)/2 − dz² is +0.09, with z along the axis of Vzz. These counts move charge from anions to cations, so they compare only between sites with like neighbours, and to about 0.03 electron. A positive imbalance makes Vzz more positive, but uneven p orbitals, which aren't counted, often outweigh it.", "At Rh1 and Rh2, a coarser mesh of k-points may change the gradient by up to a quarter, or by 0.04 × 10²¹ V/m² where it is small.", "The remaining notes are on the crystal's structure and ground state.", "The crystal lies 43 meV per atom above another structure of this formula, one from the Materials Project in space group P6_3/mmc.", "Another structure of this formula, a measured one (COD 1523066) in space group Pm-3m, lies 34 meV per atom below the crystal."]}, "run_times": {"this_property": ["r²SCAN single point with electric field gradients, 2 runs (8 atoms): 13 s (3,640 k-points) and 21 s (1,760 k-points) on 16 vCPUs.", "r²SCAN single point (8 atoms, 864 k-points): 60 s on 4 vCPUs (Intel Xeon).", "Together these used 13 vCPU-minutes."]}}